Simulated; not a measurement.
{"formula": "CaY3Se4", "space_group": "I4/mmm", "property": "orbital make-up of the electronic states", "method": {"name": "r²SCAN, with Löwdin's projections of the states", "program": "our DFT code", "known_error": "In our tests on 61 crystals, our DFT code and VASP agreed within 0.05 eV on a centre and 1 point on a share nine times in ten, but another choice of orbitals often changes a share by 10 to 60% of itself, and typically moves a centre by 0.1 eV, or by 0.3 for an early metal's d and 0.7 for a metal's p."}, "notes": ["Our DFT code projects the states on free atoms' orbitals, made orthogonal by Löwdin's method, and our own script averages over energy, so counts and shares are approximate.", "A shell's centre is the mean energy of the middle 80% of its filled states, over all its element's atoms, and its marks are the means around their 10% and 90% points. Its count includes its share of the bonds, so a formally empty shell has one too.", "Energies are from the Fermi level, and states are counted down to −17 eV. A shell may have gaps between its marks, so its centre is a mean and needn't be a level. Weight in a distant band can pull a mark far out, and the centre too.", "Densities of states are of both spins, and are converged to about 5%, except beside narrow peaks and in dips. Those at the Fermi level are averaged over about 0.1 eV, so beside a steep edge they take in its tail.", "The rest of the states lies in shells that aren't named, such as most elements' outer s, or in no orbital, as between the atoms. Most metals' empty p shells aren't projected on, so their neighbours' counts and shares take in part of that weight.", "The empty d shell of Ca is projected on for the shares, and not for the counts.", "The d shells of Ca and Y are wide enough to take in part of the neighbours' states, so their weight in the filled states and at the Fermi level can be too high.", "These states are calculated without spin–orbit coupling, which would split Se 4p."], "values": {"filled_shells": {"Y 4d": {"electrons_per_atom": 2.2, "centre_eV": null, "lower_mark_eV": null, "upper_mark_eV": -0.3}, "Se 4p": {"electrons_per_atom": 4.8, "centre_eV": -5.11, "lower_mark_eV": -6.3, "upper_mark_eV": -4.2}}, "states_at_the_fermi_level_per_eV_per_atom": 0.38, "mean_states_per_eV_per_atom_in_ranges_from_the_fermi_level": {"−1.5 to 0 eV": 0.24, "−0.3 to 0 eV": 0.36, "0 to 0.3 eV": 0.41, "0 to 1.5 eV": 0.66}, "shares_at_the_fermi_level_percent": {"Y 4d": 77, "Ca 3d": 8, "Se 4p": 8, "the rest": 7}, "states_at_the_fermi_level_per_eV_per_atom_of_its_element": {"Ca 3d": 0.24, "Y 4d": 0.78, "Se 4p": 0.059}}, "structure": {"cell": {"a": 5.785, "c": 11.58}, "sites": [["Ca", "2a", 0, 0, 0], ["Y", "2b", 0, 0, 0.5], ["Y", "4d", 0, 0.5, 0.25], ["Se", "4c", 0, 0.5, 0], ["Se", "4e", 0, 0, 0.2488]], "relaxed_in": "r²SCAN", "starting_structure": "a calculated one from the Alexandria database"}, "ground_state": {"method": "r²SCAN", "program": "our DFT code", "energy_above_hull_meV_per_atom": 14, "magnetic_order": "none"}, "notes_on_the_results": {"notes": ["Part of Y 4d lies far down, among the s bands, which pull its lower mark down to −10.9 eV, and can pull its centre too, which comes out at −3.79 eV, so neither is given as a value.", "Within 1.5 eV of the Fermi level the density of states, per eV and atom and averaged over about 0.1 eV, is highest (0.95) at the upper end of that range. Within 1.5 eV of the Fermi level it is lowest (0.089) at the lower end of that range."]}, "run_times": {"this_property": ["Our DFT code, r²SCAN single point with density of states, 2 runs (8 atoms, 7×7×7 k-mesh, 13×13×13 k-mesh for the density of states): 16 to 24 s each on 16 vCPUs (AMD EPYC).", "Of these, the runs added for the analysis of the shells (methods run: r²SCAN) used 6.4 vCPU-minutes.", "Of these, the runs added for the analysis of the Fermi level (methods run: r²SCAN) used 4.3 vCPU-minutes.", "A calculation may also rest on runs that weren't added for it."]}}